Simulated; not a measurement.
{"formula": "BaMgAgAl2", "space_group": "Imm2", "property": "plasma frequency and Fermi velocity", "method": {"name": "r²SCAN", "program": "The DFT code and BoltzTraP2 26.3.1", "known_error": "In our tests on 28 metals, its plasma frequencies missed the measured ones by 13% in the median and were mostly too high, most of all in the magnets Fe and FeSn, at 1.7 and 2.6 times the measured."}, "notes": ["BoltzTraP2 interpolated the bands from 258 irreducible k-points. The sums over the Fermi surface are at 300 K, without spin–orbit coupling. The plasma frequency is Drude's, unscreened. All electrons are taken to have one mean free path λ, which isn't calculated. Correlations that make electrons heavier are left out.", "These are the figures of the magnetic order that is given, and can change much with that order."], "caution": "The crystal's structure or ground state is in some doubt; see the notes after the results.", "values": {"plasma_frequency_eV": 4.28, "rms_fermi_velocity_1e5_m_per_s": 6.16, "resistivity_times_mean_free_path_1e-16_ohm_m2": 18.7, "lowest_plasma_frequency_eV": 4.03, "highest_plasma_frequency_eV": 4.54, "resistivity_times_mean_free_path_along_best_axis_1e-16_ohm_m2": 18.3, "resistivity_times_mean_free_path_along_worst_axis_1e-16_ohm_m2": 19.0, "spin_polarisation_of_current_percent": 11}, "structure": {"cell": {"a": 4.551, "b": 4.71, "c": 11.688}, "sites": [["Ba", "2a", 0, 0, 0], ["Mg", "2b", 0, 0.5, 0.2516], ["Ag", "2a", 0, 0, 0.6173], ["Al", "2a", 0, 0, 0.3836], ["Al", "2b", 0, 0.5, 0.7513]], "relaxed_in": "r²SCAN", "starting_structure": "a calculated one from the Alexandria database"}, "ground_state": {"method": "r²SCAN", "program": "dft", "energy_above_hull_meV_per_atom": 36, "magnetic_order": "ferromagnetic", "kind_of_order_is_decided_in_this_method": false}, "notes_on_the_results": {"notes": ["The plasma frequency is 4.54 eV along c, 4.25 along b and 4.03 along a, with a root mean square of 4.28.", "The resistivity times λ is 18.3 × 10⁻¹⁶ Ω m² along b, 18.8 along a and 19.0 along c, with a harmonic mean of 18.7.", "The mean plasma frequency is 3.19 eV for the majority spin and 2.85 eV for the minority spin, which add in squares. In these sums the two spins have 0.22 and 0.24 states per eV and atom, with root-mean-square velocities of 6.63 and 5.69 × 10⁵ m/s. With one relaxation time, the current's spin polarisation is 11%, in favour of the majority spin.", "The remaining notes are on the crystal's structure and ground state.", "The magnetic order is undecided, since no order with opposed spins was tried. DFT often gives a metal weak moments that the real one lacks, so this one's may not be real."]}, "run_times": {"this_property": ["r²SCAN single point with band energies, 3 runs (5 atoms, 864 k-points, spin-polarised): from 16 s (bands at 258 k-points) to 26 s (bands at 320 k-points) on 16 vCPUs (AMD EPYC), summing to 63 s.", "BoltzTraP2, band interpolation and Boltzmann transport, 2 runs (5 atoms): 11 s (8 bands, 258 irreducible k-points) and 14 s (6 bands, 110 irreducible k-points) on 4 vCPUs (Intel Xeon).", "Together these used 18 vCPU-minutes."]}}